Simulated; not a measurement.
{"formula": "In3Sn4Te8", "space_group": "C2/m", "property": "Bader charges", "method": {"name": "r²SCAN+rVV10, with Bader's analysis of the density", "program": "our DFT code", "known_error": "In our tests on over 100 crystals, our DFT code's and VASP's mean charges of an element differed by 0.01 e in the median, and by about 0.3 e at most, in perchlorates, where our DFT code's match a calculation with all the electrons."}, "notes": ["Sites are numbered by element in the order of the structure's list, and are given only where an element's atoms differ by 0.05 e or more.", "A Bader charge is not an oxidation state: in a salt it's usually smaller, and in an alloy it also counts how the atoms share the space.", "Our own script averages the atoms' charges, and gives any maximum of the density on a bond between two like atoms of a non-metal or metalloid to those atoms.", "Electrons between the atoms, as in an electride, count as an atom's unless the density has a maximum there.", "The values leave out spin–orbit coupling."], "structure": {"cell": {"a": 12.295, "b": 12.337, "c": 8.703, "beta": 134.82}, "sites": [["In", "2a", 0, 0, 0], ["In", "4f", 0.25, 0.25, 0.5], ["Sn", "2b", 0, 0.5, 0], ["Sn", "2c", 0, 0, 0.5], ["Sn", "4e", 0.25, 0.25, 0], ["Te", "4g", 0, 0.2485, 0], ["Te", "4h", 0, 0.2535, 0.5], ["Te", "4i", 0.2512, 0, 0.0066], ["Te", "4i", 0.2517, 0, 0.4956]], "relaxed_in": "r²SCAN+rVV10", "starting_structure": "a calculated one from the Alexandria database"}, "values": {"mean_charges_e": {"In": 0.72, "Sn": 0.7, "Te": -0.62}, "charges_of_unlike_sites_e": {"Sn1": 0.68, "Sn2": 0.75, "Sn3": 0.68}, "mean_basin_volumes_Å3": {"In": 22.4, "Sn": 24.3, "Te": 38.0}}, "ground_state": {"method": "r²SCAN+rVV10", "program": "our DFT code", "energy_above_hull_meV_per_atom": 45, "magnetic_order": "none"}, "run_times": {"this_property": ["Our DFT code, r²SCAN+rVV10 single point with Bader charges (15 atoms, 192 k-points): 46 s on 16 vCPUs (Intel Xeon)."]}}